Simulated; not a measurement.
{"fragment": "NH2", "formula": "H2N", "covered_by": "Si*, 10 in the cell, or 10.3 a nm²", "face": "CsCl-type RuSi(110)", "about": "Part of a network of reactions for the thermal atomic layer deposition of RuSi on itself. The slab was cut from the crystal at rev-vdW-DF2's lattice (a = 2.931 Å), and is 6.3 Å thick, with its lowest 50% of atoms held and Ru and Si outermost. In rev-vdW-DF2 it had the lowest surface energy of 8 endings of 5 low-index faces that aren't polar, each in its smallest cell, at chemical potentials midway between those of the film's equilibria with its two neighbouring solids. In rev-vdW-DF2's tests of this slab with Cl, CO and an adatom, a finer k-mesh than the energies' moved an energy of adsorption by up to 0.03 eV (1.5%), a wider cell (where the site was the same) by 0.02 eV (1.1%), and more held layers by 0.04 eV (2.2%), where the percentages are of those energies' mean size. The film is taken to be this form of the crystal, though it may grow in another, or be amorphous.", "method": "Plane-wave PAW DFT in our DFT code. rev-vdW-DF2 made the structures and vibrations, from starts that learned potentials proposed, and r²SCAN+rVV10, optB88-vdW and RPBE are single points on those structures. optB88-vdW is close kin to rev-vdW-DF2, so their agreement shows little. RPBE has no dispersion, so it binds large fragments too weakly, to the slab and to each other. A star marks what is adsorbed. Energies are electronic, with no zero-point energy unless they say so. PET-MAD ran with D3 dispersion. The slab is Ru32Si32, with its lowest 32 atoms held, in a cell of 0.97 nm² by 22.5 Å, with a dipole correction. Its k-mesh is 2×2 shifted for structures and 3×3 for energies, which are extrapolated from a Gaussian smearing of 0.2 eV. Each energy had a search for lower electronic states. rev-vdW-DF2's also tested for a magnet, and the other methods have spin only where it found one. In a bond or a structure the slab's atoms are marked (s) and the layer's (l), and z is from the slab's highest atom under the layer alone. Atoms count as bonded within 1.22 times the sum of their covalent radii plus 0.1 Å, and hollows of different stacking aren't told apart. Wavenumbers are with the slab held still, so by the reduced mass the stretch of a bond to one of its atoms is too low, by up to about half where that atom is much the lighter. The layer is held still too, so the stretch of a heavy atom's bond to one of its light atoms can be several times too low. The layer serves as the surface. Its atoms stay near their places in the lowest arrangement found in which all touch the slab, and none of the slab's moves by over about 1.8 Å. Each energy is taken against that layer alone. Whatever the equation names is added to the whole layer. Whether such a layer would form, or last at a process's temperature, isn't tested here.", "the_layer_alone_in_rev-vdW-DF2": {"copies_by_their_bonds": {"Si to 2 Ru and 1 Si": 8, "Si to 1 Ru": 2}, "contacts_of_bonding_length_between_copies": {"Si–Si": 13}}, "known_errors": ["Against 9 binding energies of H, O and small molecules on Ru, Rh and Ir, derived from measurements, the mean absolute error was 0.33 eV (29% of the mean size) in rev-vdW-DF2, 0.49 (43%) in r²SCAN+rVV10, 0.33 (29%) in optB88-vdW and 0.29 (25%) in RPBE. In rev-vdW-DF2, all of them were too strong. RPBE's error is mostly that of NH₃ and two alkanes, which it binds too weakly or not at all. In rev-vdW-DF2, 7 differences between them of over 0.2 eV (0.61 on average) were 25% off, and 100% had the right sign. So rev-vdW-DF2 missed our pass mark (0.2 eV and 25%, with differences under 50% off and 85% right in sign). Trends between faces are barely tested. No measured case had a halogen, a precursor or a large ligand, or was on Mo or a compound.", "That check is of clean faces. Among spectators only two values were checked, water's binding among O on Ru and CO's barrier to burning among O on Rh (with 0.44 of a layer, against the measured 0.5), and the mean absolute error was 0.18 eV (20% of the mean size) in rev-vdW-DF2, 0.33 (37%) in r²SCAN+rVV10, 0.18 (21%) in optB88-vdW and 0.27 (30%) in RPBE. These are too few for a pass.", "A lower arrangement may exist. A fragment that is no step's reactant has seldom had such a start.", "Of 161 random states and tops on covered faces, a search twice as long from another seed found one lower by over 0.1 eV for 29 (18%), by 1.12 eV at most, and only a higher one for 25. It found one for 1 of the 2 that had none.", "In 14 random cases with no spin in the narrower cells, VASP's r²SCAN+rVV10 gave the saddles' heights over their two ends within 0.008 eV of this program's on average (1.0% of their mean size), and 0.04 eV at worst."], "search": "The learned potential PET-MAD relaxed 32 starts, and then 16 changes to the lowest. Another learned potential relaxed the lowest again, with more starts. DFT relaxed 5 of the proposed structures.", "reaction": "NH3(g) → NH2* + 0.5 H2(g)", "its_energy_eV": {"covered": {"rev-vdW-DF2": -0.69, "r²SCAN+rVV10": -0.81, "optB88-vdW": -0.71, "RPBE": -0.35, "range": "0.46 eV, 72% of their mean size (0.12 eV without RPBE)", "signs": "agree"}, "clean": {"rev-vdW-DF2": -0.31, "r²SCAN+rVV10": -0.32, "optB88-vdW": -0.36, "RPBE": 0.18}}, "rise_from_the_clean_face_eV": {"rev-vdW-DF2": -0.39, "r²SCAN+rVV10": -0.49, "optB88-vdW": -0.36, "RPBE": -0.53, "range": "0.17 eV, 38% of their mean size (0.13 eV without RPBE)", "signs": "agree"}, "in_rev-vdW-DF2": {"bonded": "N to 1 Si", "bonded_on_the_clean_face": "N to 1 Ru and 1 Si", "bonds_to_the_slab_Å": {"N1–Si(l)": [1.73]}, "own_bonds_Å": {"N1–H2": 1.02, "N1–H3": 1.02}, "bader_charge_e": -0.74, "bader_charges_e": {"N1": -1.49, "H2": 0.38, "H3": 0.37}, "work_function_eV": {"the_layer_alone": 4.78, "with_it": 4.39}, "structure_Å": "N1 0.00 0.00 3.37; H2 -0.44 -0.85 3.73; H3 0.24 0.65 4.12; Si(l) -0.53 0.61 1.84"}, "run_times": ["a search for a fragment's layers with the learned potential PET-MAD (84 atoms): 1,604 s on 16 vCPUs (AMD EPYC).", "anneals by molecular dynamics, and relaxations with a learned potential, and not DFT (74 atoms): 98 s on one shared H100.", "relaxations with a learned potential, and not DFT, 2 runs (74 to 77 atoms): 1 to 11 s each on one shared H100.", "rev-vdW-DF2 relaxation of a slab in our DFT code, 10 runs (74 to 77 atoms): 30 to 115 s each on 16 vCPUs (AMD EPYC, Intel Xeon).", "rev-vdW-DF2 single point on a slab in our DFT code, with a search for lower electronic states, 4 runs (74 to 77 atoms): 20 to 326 s each on 16 vCPUs (AMD EPYC, Intel Xeon).", "a search for a fragment's poses with the learned potential PET-MAD (77 atoms): 100 s on 16 vCPUs (Intel Xeon).", "r²SCAN+rVV10 single point on a slab in our DFT code, with a search for lower electronic states, 2 runs (74 to 77 atoms): 127 to 283 s each on 16 vCPUs (AMD EPYC, Intel Xeon).", "optB88-vdW single point on a slab in our DFT code, with a search for lower electronic states, 2 runs (74 to 77 atoms): 34 to 47 s each on 16 vCPUs (AMD EPYC).", "RPBE single point on a slab in our DFT code, with a search for lower electronic states, 2 runs (74 to 77 atoms): 28 to 33 s each on 16 vCPUs (AMD EPYC).", "rev-vdW-DF2 force constants of an adsorbate by finite differences in our DFT code (77 atoms): 182 s on 16 vCPUs (AMD EPYC)."]}